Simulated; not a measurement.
{"material": "amorphous Ge₀.₆Zr₀.₄O₂ on monolayer WS₂", "family": "amorphous insulators on monolayer channels", "design": {"channel": "WS2", "host": "Ge", "guest": "Zr", "share": 0.4, "nitrogen": 0}, "what": "one periodic stack of amorphous Ge₀.₆Zr₀.₄O₂ and monolayer WS₂, with two interfaces", "formula": "W12Zr16Ge24H8O84S24", "method": "A stack is periodic, with one perfect trigonal prismatic sheet of 12 formula units between the two faces of a film of the insulator. The film was melted and quenched alone by the learned potential PET-MAD, with every mass set to 25 u, and four hydrogens on each face, which extra anions balance (two H₂O in an oxide). Restraints kept it within 21 Å, the anions apart, and each hydrogen on an anion near its face. That potential, with D3's dispersion, laid the sheet on the film and set the stack's height. Then r²SCAN+rVV10 relaxed its atoms for up to about eight steps at Γ, and r²SCAN at one other k-point lined up the sheet and the film's middle by the potentials at their atoms. The insulator's edges are medians over 6 cells of the glass alone, which PET-MAD quenched and r²SCAN relaxed. They are from PBE0 with 1/ε∞ of exact exchange, in one snapshot of PET-MAD's zero-point and 300 K vibrations. The sheet is cut from the 2H crystal, as r²SCAN+rVV10 relaxes that. Its edges are the free sheet's in HSE06, each moved as spin–orbit coupling moves r²SCAN's. The code is our DFT code, but for the crystal, the spin–orbit shifts and the glass's ε∞, which are VASP's.", "check_against_measurements": {"summary": "This method failed its check, against 20 barriers for holes by photoemission on MoS₂ and WS₂ of one or more layers. A change of insulator was 1.31 eV off (root mean square), where 0.5 was allowed and predicting no change gives 1.28. The values were 1.0 eV off, and the worst, one each of TiO₂ and ZnO, 2.5 eV. Three changes of channel on silica were 0.95 eV off, against 0.57. Six conduction edges by internal photoemission were from 0.4 eV too low to 1.4 eV too high. These figures are from before hydrogen was tethered to the anions in the melt. The channel's gap, which the barrier for electrons subtracts, is unchecked, as are the density, the permittivity and the bonds.", "properties": {}}, "caveats": ["The barriers rest on the dipoles of the film's faces, which the potential and the assumed amount of hydrogen set, and the standard errors leave that out. The potential feels no long-range field, and nothing keeps a film unpolarised. So a stack's barriers are for the film's middle, between faces whose own can differ by 2 eV. An insulator that is grown on a sheet may meet it quite differently, and its screening of the sheet's gap isn't included.", "A stack has a gap if r²SCAN gives it over 0.3 eV at its one k-point. The others are averaged in, and the mean is unsound if they are the majority.", "By our own rule, a cell is partly crystallised if its cations' strongest Bragg peak is over half a perfect crystal's. Glassy ones have 0.15 to 0.4 of it, and some lie between.", "The hybrid's gaps of these glasses can miss those of real films by about 2 eV either way. Silica's is 9.9 eV against a measured 8.9 (Afanas'ev and Stesmans, 2000).", "The quick quench leaves defects in some films, such as molecules of water, or silicon with under four anions."], "this_stack": {"electron_barrier_ev": 0.477, "hole_barrier_ev": 3.769, "r2scan_gap_at_one_k_point_ev": 1.837}, "mean_of_all_stacks": {"electron_barrier_ev": 1.035, "hole_barrier_ev": 3.21, "percent_with_a_gap": 93.75}, "partly_crystallised": false, "strongest_bragg_peak_of_the_cations": 0.157, "closest_pair_across_without_hydrogen": {"atoms": "S–O", "angstrom": 2.93}, "hydrogens_on_no_anion": 0, "oxygens_with_two_or_more_hydrogens": 1, "quench_ps": 14.4, "structure_from_learned_potential": {"lattice_angstrom": [[10.97, 0.0, 0.0], [-5.485, 9.5, 0.0], [0.0, 0.0, 25.92]], "sites_fractional": [["W", 0.1711, 0.6616, 0.0522], ["S", 0.8384, 0.3276, 0.9919], ["S", 0.8381, 0.3299, 0.1125], ["W", 0.3389, 0.9953, 0.0535], ["S", 0.0054, 0.6628, 0.9917], ["S", 0.0027, 0.6591, 0.1116], ["W", 0.1715, 0.1623, 0.0537], ["S", 0.8371, 0.8282, 0.993], ["S", 0.8379, 0.8278, 0.1132], ["W", 0.338, 0.4952, 0.0527], ["S", 0.0043, 0.1604, 0.9939], ["S", 0.0039, 0.1623, 0.1137], ["W", 0.5042, 0.828, 0.0527], ["S", 0.1711, 0.4946, 0.9921], ["S", 0.1708, 0.4958, 0.1127], ["W", 0.5045, 0.3289, 0.0528], ["S", 0.173, 0.9963, 0.994], ["S", 0.1708, 0.9948, 0.1131], ["W", 0.6703, 0.6611, 0.0529], ["S", 0.3367, 0.3277, 0.9925], ["S", 0.3383, 0.3293, 0.1134], ["W", 0.8371, 0.9944, 0.0534], ["S", 0.5048, 0.6619, 0.9925], ["S", 0.504, 0.6622, 0.1132], ["W", 0.6713, 0.1619, 0.0527], ["S", 0.3382, 0.8294, 0.9923], ["S", 0.337, 0.8273, 0.1129], ["W", 0.8372, 0.4945, 0.0515], ["S", 0.5041, 0.1616, 0.9927], ["S", 0.5052, 0.1626, 0.1133], ["W", 0.0039, 0.8276, 0.0527], ["S", 0.6704, 0.4954, 0.9919], ["S", 0.6725, 0.4953, 0.1127], ["W", 0.0044, 0.3283, 0.0528], ["S", 0.6716, 0.9948, 0.9927], ["S", 0.67, 0.995, 0.1132], ["Ge", 0.06, 0.755, 0.2718], ["O", 0.8919, 0.6028, 0.8756], ["O", 0.7519, 0.409, 0.7687], ["Zr", 0.1793, 0.722, 0.4751], ["O", 0.0277, 0.4237, 0.6135], ["O", 0.3904, 0.9559, 0.3336], ["O", 0.73, 0.0289, 0.5013], ["O", 0.6263, 0.9272, 0.359], ["Zr", 0.9443, 0.4988, 0.825], ["Ge", 0.121, 0.5765, 0.7002], ["O", 0.6997, 0.4211, 0.6569], ["Ge", 0.3386, 0.4849, 0.6391], ["O", 0.2257, 0.0316, 0.4088], ["O", 0.309, 0.5768, 0.5924], ["O", 0.8987, 0.9579, 0.328], ["Ge", 0.8437, 0.3759, 0.4377], ["O", 0.7617, 0.6134, 0.4805], ["Zr", 0.6966, 0.0445, 0.6898], ["O", 0.0999, 0.106, 0.5003], ["O", 0.1206, 0.567, 0.8655], ["O", 0.991, 0.496, 0.4735], ["Ge", 0.994, 0.4424, 0.544], ["Zr", 0.8754, 0.1355, 0.8313], ["Zr", 0.3052, 0.7573, 0.591], ["O", 0.1223, 0.6036, 0.7661], ["O", 0.707, 0.1041, 0.763], ["O", 0.294, 0.491, 0.7948], ["Zr", 0.6369, 0.2183, 0.7993], ["O", 0.093, 0.2027, 0.4098], ["Zr", 0.006, 0.2269, 0.6245], ["Ge", 0.5473, 0.6903, 0.7249], ["Zr", 0.802, 0.5877, 0.7234], ["Ge", 0.9465, 0.0781, 0.2775], ["O", 0.412, 0.208, 0.6391], ["O", 0.0236, 0.9929, 0.5954], ["O", 0.1159, 0.4097, 0.6985], ["O", 0.6527, 0.695, 0.3236], ["O", 0.9967, 0.2411, 0.3081], ["Zr", 0.84, 0.8704, 0.6319], ["O", 0.5346, 0.6326, 0.5235], ["O", 0.4787, 0.9936, 0.4368], ["Ge", 0.1544, 0.3615, 0.7612], ["O", 0.8938, 0.9799, 0.7911], ["O", 0.1632, 0.2111, 0.748], ["O", 0.0154, 0.1655, 0.8826], ["O", 0.8892, 0.2462, 0.4154], ["O", 0.7984, 0.2852, 0.8504], ["O", 0.8077, 0.0401, 0.2358], ["O", 0.7101, 0.2763, 0.4785], ["O", 0.505, 0.4989, 0.6361], ["O", 0.0435, 0.8177, 0.4881], ["Ge", 0.6051, 0.3301, 0.3789], ["Zr", 0.9267, 0.1123, 0.4747], ["Ge", 0.663, 0.5877, 0.537], ["Ge", 0.5458, 0.3703, 0.6197], ["O", 0.5283, 0.7684, 0.7817], ["O", 0.1153, 0.801, 0.2088], ["O", 0.5097, 0.8453, 0.5794], ["O", 0.633, 0.5983, 0.7374], ["O", 0.0851, 0.085, 0.2413], ["O", 0.7662, 0.7056, 0.5852], ["Ge", 0.4302, 0.5921, 0.469], ["O", 0.1182, 0.4749, 0.3757], ["O", 0.5066, 0.0204, 0.6765], ["O", 0.7861, 0.4523, 0.3919], ["O", 0.1189, 0.9483, 0.8013], ["O", 0.184, 0.7499, 0.3896], ["Zr", 0.1615, 0.9809, 0.5443], ["Ge", 0.8517, 0.4067, 0.6345], ["Ge", 0.2849, 0.9817, 0.7802], ["O", 0.3349, 0.4124, 0.4595], ["O", 0.3265, 0.8648, 0.8087], ["O", 0.2948, 0.8839, 0.5194], ["Ge", 0.0339, 0.2923, 0.3717], ["Ge", 0.547, 0.7433, 0.3595], ["Zr", 0.0321, 0.0066, 0.7387], ["O", 0.2109, 0.3062, 0.6283], ["O", 0.4325, 0.149, 0.7857], ["O", 0.3807, 0.5882, 0.6973], ["O", 0.9846, 0.2728, 0.5358], ["O", 0.3776, 0.6698, 0.332], ["Ge", 0.2361, 0.9268, 0.3637], ["O", 0.8555, 0.9137, 0.454], ["O", 0.5343, 0.3909, 0.3326], ["O", 0.928, 0.6753, 0.7815], ["O", 0.6562, 0.8366, 0.6837], ["O", 0.8808, 0.6963, 0.2813], ["O", 0.9267, 0.0725, 0.6834], ["O", 0.0263, 0.9246, 0.8999], ["O", 0.6371, 0.1959, 0.3562], ["O", 0.9037, 0.7442, 0.3879], ["Ge", 0.2083, 0.6358, 0.3446], ["O", 0.5286, 0.0734, 0.8679], ["O", 0.838, 0.4354, 0.5681], ["O", 0.1202, 0.64, 0.2894], ["O", 0.9968, 0.3216, 0.7922], ["O", 0.9499, 0.5464, 0.6807], ["O", 0.2399, 0.9874, 0.7129], ["Zr", 0.912, 0.7762, 0.8464], ["Ge", 0.3607, 0.038, 0.6605], ["O", 0.2365, 0.7197, 0.6647], ["O", 0.339, 0.1477, 0.5147], ["Zr", 0.5128, 0.1349, 0.493], ["O", 0.4437, 0.72, 0.8784], ["O", 0.4855, 0.265, 0.4307], ["Ge", 0.6044, 0.7979, 0.847], ["O", 0.6958, 0.9754, 0.864], ["O", 0.7137, 0.7286, 0.8549], ["Ge", 0.54, 0.02, 0.3739], ["O", 0.8155, 0.2409, 0.6588], ["O", 0.7815, 0.0275, 0.606], ["O", 0.1324, 0.9082, 0.3102], ["O", 0.2578, 0.9358, 0.6089], ["O", 0.5511, 0.6721, 0.4183], ["O", 0.581, 0.4056, 0.5532], ["O", 0.3193, 0.6619, 0.4674], ["O", 0.5794, 0.1168, 0.5634], ["Zr", 0.2708, 0.2128, 0.4495], ["Ge", 0.6493, 0.0046, 0.5606], ["Zr", 0.2896, 0.6606, 0.8243], ["O", 0.1257, 0.6278, 0.5466], ["Ge", 0.8376, 0.7775, 0.3314], ["O", 0.9066, 0.8084, 0.6932], ["Ge", 0.8858, 0.7755, 0.4535], ["H", 0.1434, 0.0653, 0.264], ["H", 0.0974, 0.8741, 0.1966], ["H", 0.5848, 0.4926, 0.3283], ["H", 0.8392, 0.061, 0.2004], ["H", 0.0212, 0.0843, 0.895], ["H", 0.1242, 0.9788, 0.8909], ["H", 0.4449, 0.9895, 0.8539], ["H", 0.5926, 0.0362, 0.8769]]}, "structure_after_r2scan": {"lattice_angstrom": [[10.97, 0.0, 0.0], [-5.485, 9.5, 0.0], [0.0, 0.0, 25.92]], "sites_fractional": [["W", 0.1734, 0.644, 0.0552], ["S", 0.8402, 0.31, 0.9943], ["S", 0.8402, 0.3115, 0.1157], ["W", 0.3419, 0.9774, 0.0564], ["S", 0.0074, 0.6448, 0.9943], ["S", 0.0048, 0.6412, 0.1149], ["W", 0.1737, 0.1454, 0.0562], ["S", 0.8388, 0.8096, 0.9954], ["S", 0.8401, 0.8101, 0.1166], ["W", 0.34, 0.4775, 0.0557], ["S", 0.0066, 0.1432, 0.996], ["S", 0.0059, 0.1447, 0.1166], ["W", 0.5064, 0.8102, 0.0557], ["S", 0.1736, 0.4772, 0.9947], ["S", 0.173, 0.4776, 0.116], ["W", 0.5065, 0.3107, 0.0558], ["S", 0.1762, 0.9785, 0.9967], ["S", 0.1736, 0.9782, 0.1157], ["W", 0.673, 0.6437, 0.0559], ["S", 0.3396, 0.3106, 0.9952], ["S", 0.3407, 0.3118, 0.1166], ["W", 0.8399, 0.9768, 0.056], ["S", 0.5069, 0.6439, 0.9952], ["S", 0.5064, 0.6439, 0.1164], ["W", 0.6738, 0.1445, 0.0555], ["S", 0.3408, 0.8113, 0.9949], ["S", 0.3397, 0.8092, 0.1164], ["W", 0.8396, 0.4769, 0.0545], ["S", 0.5067, 0.1441, 0.9954], ["S", 0.5082, 0.145, 0.1165], ["W", 0.0061, 0.8098, 0.0555], ["S", 0.6721, 0.4773, 0.9947], ["S", 0.6742, 0.4771, 0.1159], ["W", 0.0066, 0.3109, 0.0554], ["S", 0.6735, 0.9769, 0.9952], ["S", 0.673, 0.9775, 0.1161], ["Ge", 0.0572, 0.7581, 0.2717], ["O", 0.8985, 0.6117, 0.8738], ["O", 0.7504, 0.415, 0.768], ["Zr", 0.1785, 0.7282, 0.4741], ["O", 0.026, 0.4284, 0.6119], ["O", 0.388, 0.9626, 0.3334], ["O", 0.7271, 0.0402, 0.4991], ["O", 0.6254, 0.9342, 0.3592], ["Zr", 0.9458, 0.504, 0.824], ["Ge", 0.1208, 0.5808, 0.6987], ["O", 0.6975, 0.4236, 0.6556], ["Ge", 0.3382, 0.4904, 0.6359], ["O", 0.2212, 0.0339, 0.4096], ["O", 0.308, 0.582, 0.589], ["O", 0.9003, 0.9654, 0.3302], ["Ge", 0.8427, 0.3832, 0.4367], ["O", 0.7606, 0.6146, 0.4803], ["Zr", 0.6983, 0.0504, 0.6906], ["O", 0.0993, 0.1114, 0.5002], ["O", 0.1212, 0.5648, 0.8636], ["O", 0.9901, 0.5031, 0.4724], ["Ge", 0.9941, 0.4498, 0.543], ["Zr", 0.8781, 0.1444, 0.8321], ["Zr", 0.3061, 0.7634, 0.5895], ["O", 0.1225, 0.6078, 0.7645], ["O", 0.7041, 0.1118, 0.7622], ["O", 0.2964, 0.4957, 0.7912], ["Zr", 0.635, 0.2252, 0.7997], ["O", 0.0902, 0.2073, 0.4102], ["Zr", 0.0051, 0.2325, 0.624], ["Ge", 0.5468, 0.6955, 0.7219], ["Zr", 0.8027, 0.5929, 0.723], ["Ge", 0.944, 0.0818, 0.2782], ["O", 0.4092, 0.2127, 0.6409], ["O", 0.0239, 0.9961, 0.5948], ["O", 0.1157, 0.414, 0.696], ["O", 0.6531, 0.7024, 0.324], ["O", 0.9993, 0.2474, 0.3081], ["Zr", 0.8382, 0.874, 0.6306], ["O", 0.5343, 0.634, 0.5233], ["O", 0.4771, 0.0001, 0.4362], ["Ge", 0.1553, 0.3646, 0.7587], ["O", 0.8952, 0.9899, 0.7893], ["O", 0.1661, 0.2161, 0.7437], ["O", 0.0244, 0.1769, 0.88], ["O", 0.8877, 0.2531, 0.4147], ["O", 0.8008, 0.2919, 0.8491], ["O", 0.797, 0.0387, 0.241], ["O", 0.7085, 0.2848, 0.4773], ["O", 0.504, 0.5033, 0.6322], ["O", 0.0419, 0.8219, 0.4881], ["Ge", 0.6036, 0.3363, 0.3777], ["Zr", 0.9258, 0.1185, 0.4746], ["Ge", 0.662, 0.588, 0.537], ["Ge", 0.5431, 0.3718, 0.6189], ["O", 0.5312, 0.778, 0.7779], ["O", 0.1209, 0.8028, 0.21], ["O", 0.5111, 0.8514, 0.5773], ["O", 0.6313, 0.6022, 0.7336], ["O", 0.0804, 0.0866, 0.2416], ["O", 0.7666, 0.7069, 0.5846], ["Ge", 0.4299, 0.5978, 0.4689], ["O", 0.1201, 0.4806, 0.3767], ["O", 0.507, 0.0231, 0.675], ["O", 0.7845, 0.4586, 0.3906], ["O", 0.116, 0.9515, 0.7997], ["O", 0.1846, 0.7555, 0.3896], ["Zr", 0.1605, 0.9855, 0.5441], ["Ge", 0.8498, 0.4109, 0.6334], ["Ge", 0.2817, 0.9822, 0.7797], ["O", 0.3342, 0.4185, 0.4582], ["O", 0.3226, 0.8659, 0.8089], ["O", 0.2944, 0.8891, 0.5187], ["Ge", 0.0329, 0.298, 0.3716], ["Ge", 0.5471, 0.7505, 0.3596], ["Zr", 0.0308, 0.0114, 0.7375], ["O", 0.2102, 0.3121, 0.6249], ["O", 0.4308, 0.1484, 0.7837], ["O", 0.381, 0.5947, 0.6937], ["O", 0.9856, 0.2812, 0.5334], ["O", 0.3773, 0.676, 0.3323], ["Ge", 0.2335, 0.9317, 0.3637], ["O", 0.8517, 0.9164, 0.4572], ["O", 0.5308, 0.3961, 0.3318], ["O", 0.9299, 0.6821, 0.7798], ["O", 0.6561, 0.842, 0.6807], ["O", 0.8785, 0.7017, 0.2818], ["O", 0.9233, 0.0765, 0.6819], ["O", 0.022, 0.9311, 0.8994], ["O", 0.6361, 0.2025, 0.3553], ["O", 0.9022, 0.7501, 0.3887], ["Ge", 0.2077, 0.6408, 0.3447], ["O", 0.5278, 0.0791, 0.8676], ["O", 0.8375, 0.4421, 0.567], ["O", 0.1148, 0.6413, 0.2908], ["O", 0.9962, 0.3232, 0.7886], ["O", 0.9483, 0.5493, 0.6799], ["O", 0.2383, 0.9866, 0.7119], ["Zr", 0.917, 0.7852, 0.8456], ["Ge", 0.3611, 0.0415, 0.6605], ["O", 0.235, 0.7244, 0.6628], ["O", 0.3383, 0.153, 0.5139], ["Zr", 0.5128, 0.1413, 0.4926], ["O", 0.448, 0.7229, 0.8749], ["O", 0.4827, 0.2691, 0.429], ["Ge", 0.6083, 0.8043, 0.8433], ["O", 0.6975, 0.9805, 0.8615], ["O", 0.7161, 0.7327, 0.8485], ["Ge", 0.5383, 0.0267, 0.3731], ["O", 0.8148, 0.2451, 0.6576], ["O", 0.7851, 0.0345, 0.603], ["O", 0.1275, 0.9107, 0.3109], ["O", 0.2609, 0.9431, 0.6077], ["O", 0.5514, 0.6801, 0.4186], ["O", 0.579, 0.4048, 0.5521], ["O", 0.319, 0.6677, 0.4678], ["O", 0.5789, 0.1234, 0.563], ["Zr", 0.2691, 0.218, 0.4493], ["Ge", 0.6504, 0.0119, 0.5595], ["Zr", 0.2904, 0.6623, 0.8234], ["O", 0.1238, 0.6351, 0.5459], ["Ge", 0.8379, 0.7845, 0.3319], ["O", 0.9052, 0.8148, 0.692], ["Ge", 0.8831, 0.7789, 0.4542], ["H", 0.1403, 0.0675, 0.2637], ["H", 0.1044, 0.8736, 0.1942], ["H", 0.5831, 0.4966, 0.3247], ["H", 0.815, 0.0508, 0.2043], ["H", 0.0317, 0.097, 0.8932], ["H", 0.1214, 0.9744, 0.9057], ["H", 0.4446, 0.9942, 0.854], ["H", 0.5906, 0.0427, 0.8783]]}, "definitions": "The barrier for holes is the channel's valence edge less the insulator's, and that for electrons is the insulator's conduction edge less the channel's. By our own rule, the glass's valence edge passes over one filled level for every 20 anions, which in oxides usually puts it 0.2 to 0.7 eV under the highest, and with nitrogen can put it further. Its conduction edge passes over up to as many empty levels that are spread over fewer than ten atoms.", "run_times": ["r²SCAN and HSE06 on the channel in our DFT code, 2 runs (3 to 12 atoms): 22 to 28 s each on 16 vCPUs (AMD EPYC, Intel Xeon).", "melt, quench and vibrations of the glass with PET-MAD, 6 runs (105 atoms): 1,312 to 3,438 s each on 4 vCPUs (AMD EPYC, Intel Xeon).", "r²SCAN relaxation of the glass in our DFT code, 6 runs (105 atoms): 125 to 722 s each on 16 vCPUs (AMD EPYC, Intel Xeon).", "levels of the glass in our DFT code, once with HSE06 and twice with dielectric-dependent PBE0, 6 runs (105 atoms): 249 to 643 s each on 16 vCPUs (AMD EPYC, Intel Xeon).", "melt and quench of the film with PET-MAD, 16 runs (132 atoms): 806 to 3,617 s each on 4 vCPUs (AMD EPYC, Intel Xeon).", "relaxation of the sheet on the film with PET-MAD and D3, 16 runs (168 atoms): 382 to 946 s each on 4 vCPUs (AMD EPYC, Intel Xeon).", "r²SCAN+rVV10 relaxation of the stack in our DFT code, 16 runs (168 atoms): 64 to 128 s each on 16 vCPUs (AMD EPYC, Intel Xeon)."]}